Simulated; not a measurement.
{"material": "amorphous Sc₂Si₂O₇ on GaN", "family": "amorphous insulators on GaN and silicon carbide", "design": {"channel": "GaN", "host": "Si", "guest": "Sc", "share": 0.5, "nitrogen": 0}, "what": "one periodic stack of amorphous Sc₂Si₂O₇ and GaN(0001), with two interfaces", "formula": "Ga120Sc22H18N120O86Si22", "method": "Quenched from the melt with the learned potential PET-MAD, and partly relaxed in r²SCAN with the channel's inner planes held. The barriers use this stack's line-up, HSE06 edges for the channel, and dielectric-dependent PBE0 edges for the vibrating glass. The channel is two mirrored halves, whose backs are capped with hydrogen and face each other across a gap.", "check_against_measurements": {"summary": "Barriers for holes were compared with 18 photoemission values from three groups, mostly of simple oxides on GaN. A change of insulator within one group's values was 0.63 eV off, against 1.03 eV for predicting no change, but among the metal oxides alone it was hardly better than predicting no change. Barriers for electrons failed the same check (1.6 eV off, no better than no change), and oxynitrides, the interface's own dipole and the other properties are unchecked.", "properties": {"barrier for holes": {"bar": "missed, with an error in a change of 0.63 eV, where 0.5 was allowed and predicting no change gives 1.03", "least_change_taken_as_resolved": "0.65 eV"}}, "failed": {"barrier for electrons": "an error in a change of 1.63 eV, against a bar of 0.50 and 1.60 for predicting no change"}}, "known_limit": "Against 12 measured cases on GaN and SiC, ten of this method's conduction edges were within about 0.8 eV, as often high as low. MgO's was about 3 eV too low, and that of an oxide of Al and Ti 1.5 eV too high. So a change in the barrier for electrons between insulators was no better than predicting none.", "caveats": ["By our own rule, a cell is partly crystallised if its cations' strongest Bragg peak is over half a perfect crystal's. Glassy ones have 0.15 to 0.4 of it, and some lie between.", "The hybrid's gaps of these glasses can miss those of real films by about 2 eV either way. Silica's is 9.9 eV against a measured 8.9 (Afanas'ev and Stesmans, 2000), and MgO's barriers on GaN are 2.3 eV for holes and 0.1 for electrons, against a measured 1.2 and 2.8 (Supardan and colleagues, 2019)."], "against_photoemission": "This very pair wasn't compared. In the check's SiO₂ on GaN, the barrier for holes is within 0.1 eV of the median of 2 series of measurements (whose values span 1.2 eV). This design may miss by another amount.", "quench_ps": 13.8, "partly_crystallised": false, "strongest_bragg_peak_of_the_cations": 0.242, "barriers_ev": {"electrons": 2.513, "holes": 1.794}, "r2scan_gap_at_one_k_point_ev": 2.373, "largest_force_left_ev_angstrom": 0.063, "structure_from_learned_potential": {"lattice_angstrom": [[9.567, 5.524, 0.0], [-9.567, 5.524, 0.0], [0.0, 0.0, 47.623]], "sites_fractional": [["Ga", 0.0058, 0.5044, 0.5896], ["Ga", 0.167, 0.827, 0.5912], ["Ga", 0.0034, 0.9989, 0.5874], ["Ga", 0.1666, 0.3273, 0.5873], ["Ga", 0.3347, 0.662, 0.5856], ["Ga", 0.3267, 0.1587, 0.5899], ["Ga", 0.4994, 0.4987, 0.5906], ["Ga", 0.6705, 0.8305, 0.5897], ["Ga", 0.4967, 0.9945, 0.586], ["Ga", 0.6673, 0.3283, 0.5879], ["Ga", 0.8307, 0.6621, 0.5901], ["Ga", 0.8287, 0.1604, 0.5896], ["N", 0.1691, 0.6661, 0.5745], ["N", 0.3284, 0.9955, 0.5754], ["N", 0.1681, 0.1639, 0.5738], ["N", 0.3329, 0.4931, 0.5744], ["N", 0.505, 0.8303, 0.5747], ["N", 0.4976, 0.3284, 0.5777], ["N", 0.6661, 0.6636, 0.5757], ["N", 0.8338, 0.9978, 0.5758], ["N", 0.6658, 0.1622, 0.5746], ["N", 0.8345, 0.4974, 0.5759], ["N", 0.9999, 0.828, 0.5769], ["N", 0.9976, 0.3306, 0.5775], ["Ga", 0.1666, 0.6672, 0.5342], ["Ga", 0.3316, 0.9993, 0.5346], ["Ga", 0.1673, 0.1664, 0.5338], ["Ga", 0.3338, 0.4988, 0.5341], ["Ga", 0.5015, 0.833, 0.534], ["Ga", 0.4991, 0.3327, 0.5355], ["Ga", 0.6665, 0.6663, 0.5349], ["Ga", 0.8329, 0.9996, 0.5347], ["Ga", 0.667, 0.1664, 0.5341], ["Ga", 0.8338, 0.5002, 0.5349], ["Ga", 0.0002, 0.832, 0.5353], ["Ga", 0.9995, 0.3332, 0.5352], ["N", 0.0, 0.5, 0.5212], ["N", 0.1667, 0.8333, 0.5212], ["N", 0.0, 0.0, 0.5212], ["N", 0.1667, 0.3333, 0.5212], ["N", 0.3333, 0.6667, 0.5212], ["N", 0.3333, 0.1667, 0.5212], ["N", 0.5, 0.5, 0.5212], ["N", 0.6667, 0.8333, 0.5212], ["N", 0.5, 0.0, 0.5212], ["N", 0.6667, 0.3333, 0.5212], ["N", 0.8333, 0.6667, 0.5212], ["N", 0.8333, 0.1667, 0.5212], ["Ga", 0.0, 0.5, 0.4801], ["Ga", 0.1667, 0.8333, 0.4801], ["Ga", 0.0, 0.0, 0.4801], ["Ga", 0.1667, 0.3333, 0.4801], ["Ga", 0.3333, 0.6667, 0.4801], ["Ga", 0.3333, 0.1667, 0.4801], ["Ga", 0.5, 0.5, 0.4801], ["Ga", 0.6667, 0.8333, 0.4801], ["Ga", 0.5, 0.0, 0.4801], ["Ga", 0.6667, 0.3333, 0.4801], ["Ga", 0.8333, 0.6667, 0.4801], ["Ga", 0.8333, 0.1667, 0.4801], ["N", 0.1667, 0.6667, 0.4666], ["N", 0.3333, 1.0, 0.4666], ["N", 0.1667, 0.1667, 0.4666], ["N", 0.3333, 0.5, 0.4666], ["N", 0.5, 0.8333, 0.4666], ["N", 0.5, 0.3333, 0.4666], ["N", 0.6667, 0.6667, 0.4666], ["N", 0.8333, 1.0, 0.4666], ["N", 0.6667, 0.1667, 0.4666], ["N", 0.8333, 0.5, 0.4666], ["N", 0.0, 0.8333, 0.4666], ["N", 1.0, 0.3333, 0.4666], ["Ga", 0.1667, 0.6667, 0.4256], ["Ga", 0.3333, 1.0, 0.4256], ["Ga", 0.1667, 0.1667, 0.4256], ["Ga", 0.3333, 0.5, 0.4256], ["Ga", 0.5, 0.8333, 0.4256], ["Ga", 0.5, 0.3333, 0.4256], ["Ga", 0.6667, 0.6667, 0.4256], ["Ga", 0.8333, 1.0, 0.4256], ["Ga", 0.6667, 0.1667, 0.4256], ["Ga", 0.8333, 0.5, 0.4256], ["Ga", 0.0, 0.8333, 0.4256], ["Ga", 1.0, 0.3333, 0.4256], ["N", 0.0, 0.5, 0.4121], ["N", 0.1667, 0.8333, 0.4121], ["N", 0.0, 0.0, 0.4121], ["N", 0.1667, 0.3333, 0.4121], ["N", 0.3333, 0.6667, 0.4121], ["N", 0.3333, 0.1667, 0.4121], ["N", 0.5, 0.5, 0.4121], ["N", 0.6667, 0.8333, 0.4121], ["N", 0.5, 0.0, 0.4121], ["N", 0.6667, 0.3333, 0.4121], ["N", 0.8333, 0.6667, 0.4121], ["N", 0.8333, 0.1667, 0.4121], ["Ga", 0.0, 0.5, 0.371], ["Ga", 0.1667, 0.8333, 0.371], ["Ga", 0.0, 0.0, 0.371], ["Ga", 0.1667, 0.3333, 0.371], ["Ga", 0.3333, 0.6667, 0.371], ["Ga", 0.3333, 0.1667, 0.371], ["Ga", 0.5, 0.5, 0.371], ["Ga", 0.6667, 0.8333, 0.371], ["Ga", 0.5, 0.0, 0.371], ["Ga", 0.6667, 0.3333, 0.371], ["Ga", 0.8333, 0.6667, 0.371], ["Ga", 0.8333, 0.1667, 0.371], ["N", 0.1667, 0.6667, 0.3576], ["N", 0.3333, 1.0, 0.3576], ["N", 0.1667, 0.1667, 0.3576], ["N", 0.3333, 0.5, 0.3576], ["N", 0.5, 0.8333, 0.3576], ["N", 0.5, 0.3333, 0.3576], ["N", 0.6667, 0.6667, 0.3576], ["N", 0.8333, 1.0, 0.3576], ["N", 0.6667, 0.1667, 0.3576], ["N", 0.8333, 0.5, 0.3576], ["N", 0.0, 0.8333, 0.3576], ["N", 1.0, 0.3333, 0.3576], ["H", 0.3333, 1.0, 0.3362], ["H", 0.1667, 0.1667, 0.3362], ["H", 0.3333, 0.5, 0.3362], ["H", 0.5, 0.8333, 0.3362], ["H", 0.6667, 0.6667, 0.3362], ["H", 0.6667, 0.1667, 0.3362], ["H", 0.8333, 0.5, 0.3362], ["H", 0.0, 0.8333, 0.3362], ["H", 1.0, 0.3333, 0.3362], ["Ga", 0.0046, 0.5064, 0.0016], ["Ga", 0.1796, 0.8344, 0.9983], ["Ga", 0.9925, 0.9895, 0.0009], ["Ga", 0.1684, 0.3315, 0.0003], ["Ga", 0.3378, 0.667, 0.9993], ["Ga", 0.3326, 0.1687, 0.9981], ["Ga", 0.5045, 0.5002, 0.0009], ["Ga", 0.6806, 0.8406, 0.996], ["Ga", 0.5113, 0.006, 0.9988], ["Ga", 0.67, 0.3394, 0.0015], ["Ga", 0.8418, 0.6773, 0.9983], ["Ga", 0.8374, 0.1744, 0.0078], ["N", 0.1735, 0.6687, 0.0141], ["N", 0.3433, 0.0067, 0.0115], ["N", 0.1632, 0.1595, 0.013], ["N", 0.3355, 0.499, 0.013], ["N", 0.5079, 0.8369, 0.0117], ["N", 0.4984, 0.3294, 0.0139], ["N", 0.6712, 0.6715, 0.0125], ["N", 0.8341, 0.007, 0.0146], ["N", 0.6698, 0.172, 0.0147], ["N", 0.8362, 0.507, 0.0145], ["N", 0.0137, 0.8334, 0.0134], ["N", 0.006, 0.339, 0.0141], ["Ga", 0.1682, 0.6679, 0.0545], ["Ga", 0.3344, 0.0011, 0.0534], ["Ga", 0.1665, 0.1651, 0.0541], ["Ga", 0.3341, 0.5006, 0.0542], ["Ga", 0.5016, 0.8338, 0.0532], ["Ga", 0.4992, 0.3323, 0.0545], ["Ga", 0.668, 0.668, 0.0536], ["Ga", 0.8326, 0.9985, 0.0554], ["Ga", 0.665, 0.1669, 0.0556], ["Ga", 0.8336, 0.5017, 0.0546], ["Ga", 0.002, 0.832, 0.0541], ["Ga", 0.0026, 0.3359, 0.0556], ["N", 0.0, 0.5, 0.068], ["N", 0.1667, 0.8333, 0.068], ["N", 0.0, 0.0, 0.068], ["N", 0.1667, 0.3333, 0.068], ["N", 0.3333, 0.6667, 0.068], ["N", 0.3333, 0.1667, 0.068], ["N", 0.5, 0.5, 0.068], ["N", 0.6667, 0.8333, 0.068], ["N", 0.5, 0.0, 0.068], ["N", 0.6667, 0.3333, 0.068], ["N", 0.8333, 0.6667, 0.068], ["N", 0.8333, 0.1667, 0.068], ["Ga", 0.0, 0.5, 0.1091], ["Ga", 0.1667, 0.8333, 0.1091], ["Ga", 0.0, 0.0, 0.1091], ["Ga", 0.1667, 0.3333, 0.1091], ["Ga", 0.3333, 0.6667, 0.1091], ["Ga", 0.3333, 0.1667, 0.1091], ["Ga", 0.5, 0.5, 0.1091], ["Ga", 0.6667, 0.8333, 0.1091], ["Ga", 0.5, 0.0, 0.1091], ["Ga", 0.6667, 0.3333, 0.1091], ["Ga", 0.8333, 0.6667, 0.1091], ["Ga", 0.8333, 0.1667, 0.1091], ["N", 0.1667, 0.6667, 0.1225], ["N", 0.3333, 1.0, 0.1225], ["N", 0.1667, 0.1667, 0.1225], ["N", 0.3333, 0.5, 0.1225], ["N", 0.5, 0.8333, 0.1225], ["N", 0.5, 0.3333, 0.1225], ["N", 0.6667, 0.6667, 0.1225], ["N", 0.8333, 1.0, 0.1225], ["N", 0.6667, 0.1667, 0.1225], ["N", 0.8333, 0.5, 0.1225], ["N", 0.0, 0.8333, 0.1225], ["N", 1.0, 0.3333, 0.1225], ["Ga", 0.1667, 0.6667, 0.1636], ["Ga", 0.3333, 1.0, 0.1636], ["Ga", 0.1667, 0.1667, 0.1636], ["Ga", 0.3333, 0.5, 0.1636], ["Ga", 0.5, 0.8333, 0.1636], ["Ga", 0.5, 0.3333, 0.1636], ["Ga", 0.6667, 0.6667, 0.1636], ["Ga", 0.8333, 1.0, 0.1636], ["Ga", 0.6667, 0.1667, 0.1636], ["Ga", 0.8333, 0.5, 0.1636], ["Ga", 0.0, 0.8333, 0.1636], ["Ga", 1.0, 0.3333, 0.1636], ["N", 0.0, 0.5, 0.177], ["N", 0.1667, 0.8333, 0.177], ["N", 0.0, 0.0, 0.177], ["N", 0.1667, 0.3333, 0.177], ["N", 0.3333, 0.6667, 0.177], ["N", 0.3333, 0.1667, 0.177], ["N", 0.5, 0.5, 0.177], ["N", 0.6667, 0.8333, 0.177], ["N", 0.5, 0.0, 0.177], ["N", 0.6667, 0.3333, 0.177], ["N", 0.8333, 0.6667, 0.177], ["N", 0.8333, 0.1667, 0.177], ["Ga", 0.0, 0.5, 0.2181], ["Ga", 0.1667, 0.8333, 0.2181], ["Ga", 0.0, 0.0, 0.2181], ["Ga", 0.1667, 0.3333, 0.2181], ["Ga", 0.3333, 0.6667, 0.2181], ["Ga", 0.3333, 0.1667, 0.2181], ["Ga", 0.5, 0.5, 0.2181], ["Ga", 0.6667, 0.8333, 0.2181], ["Ga", 0.5, 0.0, 0.2181], ["Ga", 0.6667, 0.3333, 0.2181], ["Ga", 0.8333, 0.6667, 0.2181], ["Ga", 0.8333, 0.1667, 0.2181], ["N", 0.1667, 0.6667, 0.2316], ["N", 0.3333, 1.0, 0.2316], ["N", 0.1667, 0.1667, 0.2316], ["N", 0.3333, 0.5, 0.2316], ["N", 0.5, 0.8333, 0.2316], ["N", 0.5, 0.3333, 0.2316], ["N", 0.6667, 0.6667, 0.2316], ["N", 0.8333, 1.0, 0.2316], ["N", 0.6667, 0.1667, 0.2316], ["N", 0.8333, 0.5, 0.2316], ["N", 0.0, 0.8333, 0.2316], ["N", 1.0, 0.3333, 0.2316], ["H", 0.3333, 1.0, 0.253], ["H", 0.1667, 0.1667, 0.253], ["H", 0.3333, 0.5, 0.253], ["H", 0.5, 0.8333, 0.253], ["H", 0.6667, 0.6667, 0.253], ["H", 0.6667, 0.1667, 0.253], ["H", 0.8333, 0.5, 0.253], ["H", 0.0, 0.8333, 0.253], ["H", 1.0, 0.3333, 0.253], ["O", 0.1755, 0.6775, 0.916], ["O", 0.9841, 0.4988, 0.9637], ["O", 0.3452, 0.7373, 0.8188], ["Si", 0.715, 0.2061, 0.6467], ["Si", 0.2782, 0.7534, 0.9416], ["Sc", 0.0004, 0.8179, 0.8454], ["Sc", 0.0103, 0.6869, 0.9103], ["O", 0.4265, 0.8719, 0.9256], ["O", 0.6627, 0.1183, 0.8048], ["O", 0.7418, 0.5929, 0.7261], ["Si", 0.3076, 0.9327, 0.7198], ["Sc", 0.51, 0.1222, 0.776], ["O", 0.6493, 0.352, 0.7749], ["Sc", 0.2235, 0.1417, 0.7597], ["O", 0.499, 0.5174, 0.629], ["O", 0.479, 0.9749, 0.6238], ["O", 0.3159, 0.2884, 0.6661], ["Si", 0.1708, 0.1726, 0.6439], ["Sc", 0.8209, 0.264, 0.8243], ["O", 0.6934, 0.3384, 0.7187], ["O", 0.3337, 0.0302, 0.7471], ["O", 0.7808, 0.0389, 0.69], ["O", 0.3911, 0.9667, 0.8017], ["O", 0.6022, 0.1611, 0.8938], ["O", 0.2634, 0.0212, 0.9062], ["Si", 0.1113, 0.0086, 0.9038], ["O", 0.842, 0.6312, 0.9588], ["O", 0.816, 0.1496, 0.865], ["O", 0.7928, 0.656, 0.8248], ["O", 0.0549, 0.0155, 0.7796], ["O", 0.9984, 0.8453, 0.7386], ["O", 0.1993, 0.5602, 0.7358], ["Sc", 0.1055, 0.339, 0.7279], ["O", 0.7935, 0.1336, 0.6293], ["Sc", 0.5381, 0.9116, 0.8198], ["Sc", 0.8717, 0.0098, 0.6539], ["O", 0.5694, 0.0493, 0.9603], ["O", 0.866, 0.8719, 0.9736], ["O", 0.966, 0.574, 0.7433], ["Si", 0.3258, 0.3237, 0.6994], ["O", 0.9473, 0.3691, 0.7887], ["O", 0.0208, 0.0387, 0.6248], ["Sc", 0.4175, 0.6215, 0.7923], ["Si", 0.6629, 0.0606, 0.8825], ["O", 0.1796, 0.5538, 0.667], ["Sc", 0.935, 0.7014, 0.7113], ["O", 0.5254, 0.4791, 0.9645], ["O", 0.6188, 0.8282, 0.7227], ["O", 0.6278, 0.6125, 0.9192], ["Si", 0.5122, 0.4618, 0.9312], ["Si", 0.8389, 0.4799, 0.9522], ["Sc", 0.954, 0.0889, 0.851], ["O", 0.5643, 0.948, 0.8599], ["O", 0.2843, 0.4473, 0.6991], ["O", 0.8007, 0.8, 0.7795], ["O", 0.0135, 0.6609, 0.673], ["O", 0.1448, 0.2902, 0.9634], ["O", 0.5601, 0.4188, 0.8196], ["O", 0.4805, 0.3778, 0.7114], ["O", 0.1692, 0.7718, 0.7209], ["Si", 0.9307, 0.9079, 0.7596], ["Si", 0.2322, 0.2543, 0.9417], ["O", 0.0065, 0.2327, 0.8216], ["O", 0.0668, 0.0118, 0.8706], ["Sc", 0.692, 0.3769, 0.8907], ["O", 0.8278, 0.3184, 0.669], ["O", 0.682, 0.8349, 0.6301], ["O", 0.7027, 0.344, 0.9637], ["Si", 0.5826, 0.9366, 0.9394], ["O", 0.1379, 0.8125, 0.8224], ["Sc", 0.83, 0.3828, 0.7548], ["O", 0.1885, 0.3127, 0.6257], ["Si", 0.082, 0.3412, 0.7945], ["Si", 0.7751, 0.9129, 0.7092], ["Sc", 0.4879, 0.8169, 0.6439], ["O", 0.3451, 0.6528, 0.6235], ["O", 0.3214, 0.6631, 0.9614], ["O", 0.599, 0.7474, 0.8165], ["O", 0.2277, 0.4723, 0.8027], ["O", 0.345, 0.39, 0.924], ["O", 0.8108, 0.8277, 0.6851], ["Si", 0.7545, 0.7751, 0.8121], ["Si", 0.1336, 0.6557, 0.7463], ["O", 0.6892, 0.9981, 0.9121], ["Si", 0.1448, 0.6744, 0.652], ["O", 0.4159, 0.8659, 0.7206], ["O", 0.0588, 0.1346, 0.6698], ["O", 0.8017, 0.6386, 0.6283], ["O", 0.3055, 0.0118, 0.6922], ["Sc", 0.7852, 0.7734, 0.9378], ["O", 0.6227, 0.0696, 0.7439], ["O", 0.8648, 0.9075, 0.8315], ["O", 0.9085, 0.2937, 0.7283], ["O", 0.6936, 0.5055, 0.6761], ["O", 0.3152, 0.7989, 0.6673], ["O", 0.5858, 0.1078, 0.6676], ["O", 0.4811, 0.6701, 0.6719], ["O", 0.1946, 0.7295, 0.7755], ["Sc", 0.8463, 0.5048, 0.6509], ["O", 0.8741, 0.9808, 0.7367], ["O", 0.5383, 0.3326, 0.9192], ["O", 0.8484, 0.4825, 0.9179], ["O", 0.1146, 0.2761, 0.7666], ["O", 0.695, 0.3149, 0.6261], ["O", 0.5, 0.817, 0.7712], ["O", 0.7729, 0.3999, 0.8419], ["Sc", 0.3188, 0.4886, 0.6504], ["O", 0.4962, 0.5069, 0.7748], ["Si", 0.2588, 0.8073, 0.8055], ["Sc", 0.7337, 0.1899, 0.7042], ["Sc", 0.439, 0.1179, 0.9269], ["Si", 0.6972, 0.4957, 0.839], ["O", 0.316, 0.1774, 0.9576], ["Sc", 0.6581, 0.6525, 0.6536], ["Si", 0.6488, 0.4523, 0.7089], ["O", 0.118, 0.1421, 0.9195], ["O", 0.2789, 0.1179, 0.629], ["O", 0.3946, 0.2315, 0.7832], ["O", 0.2117, 0.2171, 0.7216], ["O", 0.9689, 0.6831, 0.872], ["O", 0.1811, 0.8154, 0.63], ["O", 0.6373, 0.845, 0.9562], ["Sc", 0.3223, 0.6576, 0.6981], ["Sc", 0.3537, 0.9986, 0.6528], ["O", 0.0243, 0.55, 0.6274], ["Si", 0.5285, 0.3901, 0.7864], ["Si", 0.5484, 0.899, 0.7421], ["O", 0.9813, 0.8625, 0.9169], ["O", 0.2215, 0.841, 0.9604], ["O", 0.6494, 0.501, 0.8701]]}, "structure_after_r2scan": {"lattice_angstrom": [[9.567, 5.524, 0.0], [-9.567, 5.524, 0.0], [0.0, 0.0, 47.623]], "sites_fractional": [["Ga", 0.0037, 0.5062, 0.5899], ["Ga", 0.1655, 0.8286, 0.5912], ["Ga", 0.0014, 0.0002, 0.5878], ["Ga", 0.1644, 0.3284, 0.5875], ["Ga", 0.3324, 0.6627, 0.5858], ["Ga", 0.3248, 0.1602, 0.5901], ["Ga", 0.4971, 0.4994, 0.5908], ["Ga", 0.669, 0.8319, 0.5898], ["Ga", 0.4952, 0.9962, 0.5863], ["Ga", 0.666, 0.3299, 0.588], ["Ga", 0.8286, 0.6631, 0.5903], ["Ga", 0.8269, 0.1621, 0.59], ["N", 0.1673, 0.6674, 0.5747], ["N", 0.3269, 0.9971, 0.5756], ["N", 0.1664, 0.165, 0.574], ["N", 0.331, 0.4942, 0.5746], ["N", 0.5031, 0.8314, 0.5749], ["N", 0.4961, 0.3296, 0.5778], ["N", 0.6641, 0.6646, 0.5759], ["N", 0.8323, 0.9996, 0.576], ["N", 0.6645, 0.1635, 0.5748], ["N", 0.833, 0.4989, 0.576], ["N", 0.9983, 0.8294, 0.5771], ["N", 0.9958, 0.3322, 0.5776], ["Ga", 0.1663, 0.6673, 0.5343], ["Ga", 0.3314, 0.9995, 0.5348], ["Ga", 0.1672, 0.1666, 0.5339], ["Ga", 0.3336, 0.4989, 0.5342], ["Ga", 0.5013, 0.8332, 0.5342], ["Ga", 0.4988, 0.3329, 0.5356], ["Ga", 0.6663, 0.6665, 0.5351], ["Ga", 0.8328, 0.9999, 0.5348], ["Ga", 0.6669, 0.1665, 0.5342], ["Ga", 0.8338, 0.5006, 0.535], ["Ga", 0.9999, 0.8322, 0.5355], ["Ga", 0.9991, 0.3335, 0.5354], ["N", 0.0, 0.5, 0.5212], ["N", 0.1667, 0.8333, 0.5212], ["N", 0.0, 0.0, 0.5212], ["N", 0.1667, 0.3333, 0.5212], ["N", 0.3333, 0.6667, 0.5212], ["N", 0.3333, 0.1667, 0.5212], ["N", 0.5, 0.5, 0.5212], ["N", 0.6667, 0.8333, 0.5212], ["N", 0.5, 0.0, 0.5212], ["N", 0.6667, 0.3333, 0.5212], ["N", 0.8333, 0.6667, 0.5212], ["N", 0.8333, 0.1667, 0.5212], ["Ga", 0.0, 0.5, 0.4801], ["Ga", 0.1667, 0.8333, 0.4801], ["Ga", 0.0, 0.0, 0.4801], ["Ga", 0.1667, 0.3333, 0.4801], ["Ga", 0.3333, 0.6667, 0.4801], ["Ga", 0.3333, 0.1667, 0.4801], ["Ga", 0.5, 0.5, 0.4801], ["Ga", 0.6667, 0.8333, 0.4801], ["Ga", 0.5, 0.0, 0.4801], ["Ga", 0.6667, 0.3333, 0.4801], ["Ga", 0.8333, 0.6667, 0.4801], ["Ga", 0.8333, 0.1667, 0.4801], ["N", 0.1667, 0.6667, 0.4666], ["N", 0.3333, 1.0, 0.4666], ["N", 0.1667, 0.1667, 0.4666], ["N", 0.3333, 0.5, 0.4666], ["N", 0.5, 0.8333, 0.4666], ["N", 0.5, 0.3333, 0.4666], ["N", 0.6667, 0.6667, 0.4666], ["N", 0.8333, 1.0, 0.4666], ["N", 0.6667, 0.1667, 0.4666], ["N", 0.8333, 0.5, 0.4666], ["N", 0.0, 0.8333, 0.4666], ["N", 1.0, 0.3333, 0.4666], ["Ga", 0.1667, 0.6667, 0.4256], ["Ga", 0.3333, 1.0, 0.4256], ["Ga", 0.1667, 0.1667, 0.4256], ["Ga", 0.3333, 0.5, 0.4256], ["Ga", 0.5, 0.8333, 0.4256], ["Ga", 0.5, 0.3333, 0.4256], ["Ga", 0.6667, 0.6667, 0.4256], ["Ga", 0.8333, 1.0, 0.4256], ["Ga", 0.6667, 0.1667, 0.4256], ["Ga", 0.8333, 0.5, 0.4256], ["Ga", 0.0, 0.8333, 0.4256], ["Ga", 1.0, 0.3333, 0.4256], ["N", 0.0, 0.5, 0.4121], ["N", 0.1667, 0.8333, 0.4121], ["N", 0.0, 0.0, 0.4121], ["N", 0.1667, 0.3333, 0.4121], ["N", 0.3333, 0.6667, 0.4121], ["N", 0.3333, 0.1667, 0.4121], ["N", 0.5, 0.5, 0.4121], ["N", 0.6667, 0.8333, 0.4121], ["N", 0.5, 0.0, 0.4121], ["N", 0.6667, 0.3333, 0.4121], ["N", 0.8333, 0.6667, 0.4121], ["N", 0.8333, 0.1667, 0.4121], ["Ga", 0.0, 0.5, 0.371], ["Ga", 0.1667, 0.8333, 0.371], ["Ga", 0.0, 0.0, 0.371], ["Ga", 0.1667, 0.3333, 0.371], ["Ga", 0.3333, 0.6667, 0.371], ["Ga", 0.3333, 0.1667, 0.371], ["Ga", 0.5, 0.5, 0.371], ["Ga", 0.6667, 0.8333, 0.371], ["Ga", 0.5, 0.0, 0.371], ["Ga", 0.6667, 0.3333, 0.371], ["Ga", 0.8333, 0.6667, 0.371], ["Ga", 0.8333, 0.1667, 0.371], ["N", 0.1667, 0.6667, 0.3576], ["N", 0.3333, 1.0, 0.3576], ["N", 0.1667, 0.1667, 0.3576], ["N", 0.3333, 0.5, 0.3576], ["N", 0.5, 0.8333, 0.3576], ["N", 0.5, 0.3333, 0.3576], ["N", 0.6667, 0.6667, 0.3576], ["N", 0.8333, 1.0, 0.3576], ["N", 0.6667, 0.1667, 0.3576], ["N", 0.8333, 0.5, 0.3576], ["N", 0.0, 0.8333, 0.3576], ["N", 1.0, 0.3333, 0.3576], ["H", 0.3333, 1.0, 0.3362], ["H", 0.1667, 0.1667, 0.3362], ["H", 0.3333, 0.5, 0.3362], ["H", 0.5, 0.8333, 0.3362], ["H", 0.6667, 0.6667, 0.3362], ["H", 0.6667, 0.1667, 0.3362], ["H", 0.8333, 0.5, 0.3362], ["H", 0.0, 0.8333, 0.3362], ["H", 1.0, 0.3333, 0.3362], ["Ga", 0.002, 0.5061, 0.0013], ["Ga", 0.1767, 0.833, 0.9979], ["Ga", 0.991, 0.9906, 0.0007], ["Ga", 0.1671, 0.3324, 0.0007], ["Ga", 0.335, 0.6656, 0.9996], ["Ga", 0.3305, 0.1699, 0.998], ["Ga", 0.5029, 0.5012, 0.0013], ["Ga", 0.6791, 0.8427, 0.996], ["Ga", 0.5072, 0.0052, 0.9983], ["Ga", 0.6679, 0.3385, 0.0013], ["Ga", 0.839, 0.6747, 0.999], ["Ga", 0.8366, 0.1743, 0.0074], ["N", 0.1707, 0.6682, 0.0141], ["N", 0.34, 0.0064, 0.0112], ["N", 0.1618, 0.16, 0.0131], ["N", 0.3342, 0.499, 0.0135], ["N", 0.5052, 0.8371, 0.0116], ["N", 0.4973, 0.3299, 0.0139], ["N", 0.6704, 0.6732, 0.0124], ["N", 0.8327, 0.0071, 0.0149], ["N", 0.6678, 0.1707, 0.0141], ["N", 0.8337, 0.5054, 0.0147], ["N", 0.011, 0.833, 0.0132], ["N", 0.0045, 0.3397, 0.0141], ["Ga", 0.1676, 0.6678, 0.0544], ["Ga", 0.334, 0.001, 0.0532], ["Ga", 0.1663, 0.1651, 0.0541], ["Ga", 0.3338, 0.5006, 0.0544], ["Ga", 0.5012, 0.834, 0.0531], ["Ga", 0.499, 0.3323, 0.0545], ["Ga", 0.6678, 0.6683, 0.0537], ["Ga", 0.8324, 0.9987, 0.0555], ["Ga", 0.6647, 0.1667, 0.0553], ["Ga", 0.8333, 0.5014, 0.0547], ["Ga", 0.0019, 0.8321, 0.054], ["Ga", 0.0023, 0.336, 0.0555], ["N", 0.0, 0.5, 0.068], ["N", 0.1667, 0.8333, 0.068], ["N", 0.0, 0.0, 0.068], ["N", 0.1667, 0.3333, 0.068], ["N", 0.3333, 0.6667, 0.068], ["N", 0.3333, 0.1667, 0.068], ["N", 0.5, 0.5, 0.068], ["N", 0.6667, 0.8333, 0.068], ["N", 0.5, 0.0, 0.068], ["N", 0.6667, 0.3333, 0.068], ["N", 0.8333, 0.6667, 0.068], ["N", 0.8333, 0.1667, 0.068], ["Ga", 0.0, 0.5, 0.1091], ["Ga", 0.1667, 0.8333, 0.1091], ["Ga", 0.0, 0.0, 0.1091], ["Ga", 0.1667, 0.3333, 0.1091], ["Ga", 0.3333, 0.6667, 0.1091], ["Ga", 0.3333, 0.1667, 0.1091], ["Ga", 0.5, 0.5, 0.1091], ["Ga", 0.6667, 0.8333, 0.1091], ["Ga", 0.5, 0.0, 0.1091], ["Ga", 0.6667, 0.3333, 0.1091], ["Ga", 0.8333, 0.6667, 0.1091], ["Ga", 0.8333, 0.1667, 0.1091], ["N", 0.1667, 0.6667, 0.1225], ["N", 0.3333, 1.0, 0.1225], ["N", 0.1667, 0.1667, 0.1225], ["N", 0.3333, 0.5, 0.1225], ["N", 0.5, 0.8333, 0.1225], ["N", 0.5, 0.3333, 0.1225], ["N", 0.6667, 0.6667, 0.1225], ["N", 0.8333, 1.0, 0.1225], ["N", 0.6667, 0.1667, 0.1225], ["N", 0.8333, 0.5, 0.1225], ["N", 0.0, 0.8333, 0.1225], ["N", 1.0, 0.3333, 0.1225], ["Ga", 0.1667, 0.6667, 0.1636], ["Ga", 0.3333, 1.0, 0.1636], ["Ga", 0.1667, 0.1667, 0.1636], ["Ga", 0.3333, 0.5, 0.1636], ["Ga", 0.5, 0.8333, 0.1636], ["Ga", 0.5, 0.3333, 0.1636], ["Ga", 0.6667, 0.6667, 0.1636], ["Ga", 0.8333, 1.0, 0.1636], ["Ga", 0.6667, 0.1667, 0.1636], ["Ga", 0.8333, 0.5, 0.1636], ["Ga", 0.0, 0.8333, 0.1636], ["Ga", 1.0, 0.3333, 0.1636], ["N", 0.0, 0.5, 0.177], ["N", 0.1667, 0.8333, 0.177], ["N", 0.0, 0.0, 0.177], ["N", 0.1667, 0.3333, 0.177], ["N", 0.3333, 0.6667, 0.177], ["N", 0.3333, 0.1667, 0.177], ["N", 0.5, 0.5, 0.177], ["N", 0.6667, 0.8333, 0.177], ["N", 0.5, 0.0, 0.177], ["N", 0.6667, 0.3333, 0.177], ["N", 0.8333, 0.6667, 0.177], ["N", 0.8333, 0.1667, 0.177], ["Ga", 0.0, 0.5, 0.2181], ["Ga", 0.1667, 0.8333, 0.2181], ["Ga", 0.0, 0.0, 0.2181], ["Ga", 0.1667, 0.3333, 0.2181], ["Ga", 0.3333, 0.6667, 0.2181], ["Ga", 0.3333, 0.1667, 0.2181], ["Ga", 0.5, 0.5, 0.2181], ["Ga", 0.6667, 0.8333, 0.2181], ["Ga", 0.5, 0.0, 0.2181], ["Ga", 0.6667, 0.3333, 0.2181], ["Ga", 0.8333, 0.6667, 0.2181], ["Ga", 0.8333, 0.1667, 0.2181], ["N", 0.1667, 0.6667, 0.2316], ["N", 0.3333, 1.0, 0.2316], ["N", 0.1667, 0.1667, 0.2316], ["N", 0.3333, 0.5, 0.2316], ["N", 0.5, 0.8333, 0.2316], ["N", 0.5, 0.3333, 0.2316], ["N", 0.6667, 0.6667, 0.2316], ["N", 0.8333, 1.0, 0.2316], ["N", 0.6667, 0.1667, 0.2316], ["N", 0.8333, 0.5, 0.2316], ["N", 0.0, 0.8333, 0.2316], ["N", 1.0, 0.3333, 0.2316], ["H", 0.3333, 1.0, 0.253], ["H", 0.1667, 0.1667, 0.253], ["H", 0.3333, 0.5, 0.253], ["H", 0.5, 0.8333, 0.253], ["H", 0.6667, 0.6667, 0.253], ["H", 0.6667, 0.1667, 0.253], ["H", 0.8333, 0.5, 0.253], ["H", 0.0, 0.8333, 0.253], ["H", 1.0, 0.3333, 0.253], ["O", 0.1641, 0.6628, 0.9163], ["O", 0.9746, 0.4981, 0.9636], ["O", 0.3306, 0.7486, 0.8188], ["Si", 0.7104, 0.2104, 0.647], ["Si", 0.2697, 0.7399, 0.9415], ["Sc", 0.986, 0.8225, 0.8452], ["Sc", 0.0102, 0.6906, 0.9095], ["O", 0.4175, 0.8511, 0.9253], ["O", 0.6484, 0.1289, 0.8049], ["O", 0.7294, 0.5968, 0.727], ["Si", 0.2946, 0.9431, 0.72], ["Sc", 0.4968, 0.1333, 0.7758], ["O", 0.6354, 0.3633, 0.7751], ["Sc", 0.2068, 0.1492, 0.7604], ["O", 0.4921, 0.5188, 0.629], ["O", 0.4797, 0.9809, 0.6241], ["O", 0.307, 0.2915, 0.6666], ["Si", 0.1653, 0.175, 0.6442], ["Sc", 0.8075, 0.2715, 0.8245], ["O", 0.6822, 0.3423, 0.719], ["O", 0.3198, 0.0416, 0.747], ["O", 0.7707, 0.0419, 0.6899], ["O", 0.3777, 0.9765, 0.8011], ["O", 0.5956, 0.1685, 0.8946], ["O", 0.2572, 0.0247, 0.9062], ["Si", 0.1047, 0.0115, 0.9036], ["O", 0.8327, 0.6319, 0.9598], ["O", 0.8051, 0.1556, 0.865], ["O", 0.7766, 0.6632, 0.8259], ["O", 0.0365, 0.0243, 0.7803], ["O", 0.9789, 0.8506, 0.7397], ["O", 0.1889, 0.5725, 0.7344], ["Sc", 0.0972, 0.3518, 0.7279], ["O", 0.7897, 0.1375, 0.6298], ["Sc", 0.5244, 0.9221, 0.8195], ["Sc", 0.8664, 0.0139, 0.6544], ["O", 0.5509, 0.0439, 0.959], ["O", 0.8678, 0.8819, 0.9727], ["O", 0.9549, 0.5828, 0.7429], ["Si", 0.3161, 0.3281, 0.6998], ["O", 0.933, 0.3773, 0.7891], ["O", 0.0164, 0.0412, 0.6251], ["Sc", 0.4027, 0.6309, 0.7934], ["Si", 0.6524, 0.0663, 0.8824], ["O", 0.1767, 0.5614, 0.6674], ["Sc", 0.9201, 0.7129, 0.711], ["O", 0.513, 0.4769, 0.9648], ["O", 0.5987, 0.833, 0.7217], ["O", 0.6201, 0.6187, 0.9203], ["Si", 0.5037, 0.4667, 0.9313], ["Si", 0.8311, 0.4827, 0.9519], ["Sc", 0.9459, 0.0985, 0.8514], ["O", 0.5506, 0.9575, 0.8598], ["O", 0.2791, 0.4549, 0.6992], ["O", 0.784, 0.8063, 0.7809], ["O", 0.0094, 0.6679, 0.6729], ["O", 0.139, 0.2905, 0.9639], ["O", 0.5442, 0.426, 0.8201], ["O", 0.471, 0.382, 0.7117], ["O", 0.1531, 0.786, 0.7208], ["Si", 0.912, 0.9137, 0.7607], ["Si", 0.2256, 0.2559, 0.9418], ["O", 0.9926, 0.2395, 0.8216], ["O", 0.0558, 0.0154, 0.8708], ["Sc", 0.6845, 0.3851, 0.8903], ["O", 0.8232, 0.3226, 0.6694], ["O", 0.6783, 0.8375, 0.6301], ["O", 0.6949, 0.3451, 0.9633], ["Si", 0.5726, 0.9327, 0.9387], ["O", 0.1212, 0.8219, 0.8205], ["Sc", 0.8179, 0.3941, 0.7549], ["O", 0.1823, 0.3151, 0.626], ["Si", 0.0678, 0.35, 0.7947], ["Si", 0.7591, 0.9151, 0.7096], ["Sc", 0.4842, 0.8205, 0.6436], ["O", 0.3392, 0.656, 0.6238], ["O", 0.3093, 0.649, 0.9621], ["O", 0.5832, 0.7555, 0.818], ["O", 0.2124, 0.4816, 0.8033], ["O", 0.3361, 0.3922, 0.9239], ["O", 0.8013, 0.83, 0.6868], ["Si", 0.7383, 0.7827, 0.8135], ["Si", 0.1225, 0.6673, 0.7451], ["O", 0.6786, 0.0006, 0.9116], ["Si", 0.1415, 0.6807, 0.6522], ["O", 0.3979, 0.8712, 0.7221], ["O", 0.0525, 0.135, 0.6702], ["O", 0.7964, 0.6402, 0.6284], ["O", 0.2996, 0.0222, 0.6918], ["Sc", 0.7833, 0.7781, 0.9381], ["O", 0.6102, 0.0769, 0.7438], ["O", 0.8498, 0.9152, 0.8327], ["O", 0.8997, 0.3038, 0.7288], ["O", 0.6897, 0.512, 0.6767], ["O", 0.3141, 0.8062, 0.6677], ["O", 0.5799, 0.1151, 0.668], ["O", 0.4773, 0.674, 0.6715], ["O", 0.1864, 0.7389, 0.7744], ["Sc", 0.8436, 0.5094, 0.6515], ["O", 0.8508, 0.983, 0.7379], ["O", 0.5319, 0.3397, 0.9192], ["O", 0.8409, 0.491, 0.9177], ["O", 0.1021, 0.2872, 0.7667], ["O", 0.6921, 0.3193, 0.6263], ["O", 0.4923, 0.8274, 0.7718], ["O", 0.7563, 0.406, 0.8427], ["Sc", 0.3113, 0.4917, 0.6508], ["O", 0.4809, 0.5166, 0.7756], ["Si", 0.2449, 0.8173, 0.8046], ["Sc", 0.727, 0.1966, 0.7048], ["Sc", 0.4348, 0.1281, 0.927], ["Si", 0.6805, 0.5019, 0.8395], ["O", 0.3107, 0.1794, 0.9575], ["Sc", 0.6511, 0.6538, 0.6532], ["Si", 0.6393, 0.4574, 0.7092], ["O", 0.1103, 0.143, 0.9199], ["O", 0.2765, 0.1233, 0.6292], ["O", 0.3802, 0.2405, 0.7835], ["O", 0.2, 0.2251, 0.7221], ["O", 0.9669, 0.6897, 0.8714], ["O", 0.1803, 0.8204, 0.63], ["O", 0.6351, 0.8507, 0.9566], ["Sc", 0.3229, 0.6674, 0.6982], ["Sc", 0.3531, 0.0058, 0.6532], ["O", 0.0205, 0.5546, 0.6277], ["Si", 0.5138, 0.3994, 0.7867], ["Si", 0.5343, 0.9066, 0.7425], ["O", 0.9774, 0.8638, 0.9168], ["O", 0.2152, 0.8314, 0.96], ["O", 0.6355, 0.5079, 0.8708]]}, "definitions": "The barrier for holes is the channel's valence edge less the insulator's, and that for electrons is the insulator's conduction edge less the channel's. By our own rule, the glass's valence edge passes over one filled level for every 20 anions, which in oxides usually puts it 0.2 to 0.7 eV under the highest, and with nitrogen can put it further. Its conduction edge passes over up to as many empty levels that are spread over fewer than ten atoms.", "run_times": ["r²SCAN and HSE06 on the channel's crystal (4 atoms): 11 s on 16 vCPUs (Intel Xeon).", "melt, quench and vibrations of the glass with PET-MAD, 6 runs (110 atoms): 1,724 to 2,504 s each on 4 vCPUs (AMD EPYC).", "r²SCAN relaxation of the glass in the DFT code, 6 runs (110 atoms): 144 to 370 s each on 16 vCPUs (AMD EPYC, Intel Xeon).", "levels of the glass in the DFT code, once with HSE06 and twice with dielectric-dependent PBE0, 6 runs (110 atoms): 204 to 1,012 s each on 16 vCPUs (AMD EPYC).", "melt and quench of the insulator on the channel with PET-MAD, 10 runs (298 atoms): 1,475 to 3,353 s each on 16 vCPUs (AMD EPYC).", "r²SCAN relaxation of the stack in the DFT code, 10 runs (388 atoms): 315 to 712 s each on 16 vCPUs (AMD EPYC, Intel Xeon)."]}